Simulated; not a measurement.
{"material": "Cu(111) on NaTaO₃(120) (orthorhombic perovskite structure)", "family": "metal films on oxides and halides", "design": {"metal": "Cu(111)", "substrate": "NaTaO3(120)"}, "interface": "Cu(111) on NaTaO₃(120) (orthorhombic perovskite structure)", "metal_structure": "fcc", "model": "A clean film on a clean face, at 0 K. It is strained to a common cell with at least six of its atoms to a layer, and never to a smaller one or a multiple of that, even where the two lattices match, so it usually meets the face at many different sites. The work of adhesion is the work to part them, or twice the metal's surface energy if that is less. The contact angle follows from it by the Young–Dupré equation.", "method": "r²SCAN+rVV10 with PAW at 450 eV, in the DFT code. The learned potential PET-MAD searched for the face's reconstruction and the film's placing, and DFT relaxed the lowest that it found, with the ceramic's lower half held and the film's outer layers rigid. There is no dipole correction. Each material's crystal and surface energy, and an insulator's band edges, were calculated once beforehand, and aren't among this design's timed runs.", "check_against_measurements": {"summary": "The work of adhesion was compared with published wetting, mostly read at second hand (Harding 1970, Ogino 1973, Li 1992, Gladkikh 2015, and others). Nearly all is of liquid drops, whose works were divided by 0.78, the median ratio of the liquids' measured tensions to the calculated surface energies. On 46 pairs, changes were 0.73 J/m² off, against 0.84 for predicting none, but changes of substrate alone were no better than predicting none, and Fe, Co and Ni on silica came out about 1 J/m² too low. So the least change is supported only for a change of metal. A single contact angle, fitted to all pairs, does better, at 0.60. Pairs that reacted in the laboratory were left out, though some are allowed here, such as Ti on MgO. The angle was not scored, and the height and the barrier are unchecked. Three pairs that were found later, on Y₂O₃ and BaTiO₃, were missed by 0.4 to 0.6 J/m², and leave those figures nearly as they are. Only 16 of the listed crystals were compared, so the rest are unchecked, as are films of Sb, Bi and compounds.", "properties": {"work of adhesion": {"bar": "missed, with an error in a change of 0.73 J/m² where at most 0.45 was allowed, and 73% of signs right where 80% were needed", "least_change_taken_as_resolved": "0.8 J/m²"}}, "failed": {"a work of adhesion's change between two substrates": "an error in a change of 0.68 J/m², against a bar of 0.45 and 0.60 for predicting no change"}}, "warnings": ["A barrier below about 1 eV may be no barrier at all, since r²SCAN's Fermi level stops near its own conduction edge, which lies up to 0.8 eV below HSE06's.", "There is no Hubbard U, and no spin unless the metal is a magnet, so electrons that pass to the oxide's cations are poorly described."], "work_of_adhesion_J_per_m2": 0.54, "work_to_part_J_per_m2": 0.54, "work_to_part_before_sides_relax_J_per_m2": 0.62, "work_to_part_by_PET_MAD_J_per_m2": 0.31, "given_back_as_sides_relax_J_per_m2": {"film": 0.03, "ceramic": 0.05}, "contact_angle_degrees": 135, "metal_surface_energy_J_per_m2": 1.85, "ceramic_surface_energy_mean_of_both_faces_J_per_m2": 1.39, "first_layer_above_highest_ceramic_atom_angstrom": 2.04, "first_layer_to_nearest_ceramic_atom": {"Cu–O": {"least_angstrom": 2.02, "mean_angstrom": 3.09, "film_atoms": 27, "film_atoms_near_the_least": 4, "near_means_within_angstrom": 0.35}, "Cu–Na": {"least_angstrom": 2.85, "mean_angstrom": 3.66, "film_atoms": 27, "film_atoms_near_the_least": 5, "near_means_within_angstrom": 0.35}, "Cu–Ta": {"least_angstrom": 3.59, "mean_angstrom": 4.29, "film_atoms": 27, "film_atoms_near_the_least": 9, "near_means_within_angstrom": 0.35}}, "in_the_top_angstrom_of_a_cell_of_the_bare_face": "2 O and 2 Na", "area_angstrom2": 146.3, "film_principal_strains": [0.059, -0.0682], "angle_as_laid_between_film_shortest_in_plane_bond_and_face_shortest_repeat_degrees": 22.4, "k_mesh": [3, 2, 1], "electron_barrier_with_HSE06_edges_eV": 0.2, "ceramic_HSE06_gap_on_its_mesh_eV": 4.28, "barrier_range_over_the_middle_atoms_eV": 0.66, "barrier_definition": "The bulk's HSE06 conduction edge, lined up on the electrostatic potential at the slab's middle atoms, less the slab's r²SCAN+rVV10 Fermi level. The range is the span of those atoms' line-ups. That span is between single sites of a thin, relaxed slab, and isn't the mean's error. In 173 test designs the innermost atoms alone moved the mean by at most about 0.25 eV.", "bulk_HSE06_and_r2SCAN_edges_seconds_on_16_CPUs": 293, "crystals": ["NaTaO₃ is indexed in Pnma, with a = 5.504 Å, b = 7.742 Å, c = 5.435 Å, as DFT relaxed it. It started from the Crystallography Open Database's entry 2310716, which PET-MAD relaxed first."], "structure_relaxed_by_PET_MAD": {"cell_angstrom": [[0.0, -10.87, 0.0], [13.458, -5.435, 0.0], [0.0, 0.0, 29.617]], "elements": ["O", "O", "O", "O", "Na", "Na", "O", "O", "Ta", "Ta", "Ta", "Ta", "O", "O", "Na", "Na", "O", "O", "O", "O", "O", "O", "O", "O", "Na", "Na", "O", "O", "Ta", "Ta", "Ta", "Ta", "O", "O", "Na", "Na", "O", "O", "O", "O", "O", "O", "O", "O", "Na", "Na", "O", "O", "Ta", "Ta", "Ta", "Ta", "O", "O", "Na", "Na", "O", "O", "O", "O", "O", "O", "O", "O", "Na", "Na", "O", "O", "Ta", "Ta", "Ta", "Ta", "O", "O", "Na", "Na", "O", "O", "O", "O", "O", "O", "O", "O", "Na", "Na", "O", "O", "Ta", "Ta", "Ta", "Ta", "O", "O", "Na", "Na", "O", "O", "O", "O", "O", "O", "O", "O", "Na", "Na", "O", "O", "Ta", "Ta", "Ta", "Ta", "O", "O", "Na", "Na", "O", "O", "O", "O", "Cu", "Cu", "Cu", "Cu", "Cu", "Cu", "Cu", "Cu", "Cu", "Cu", "Cu", "Cu", "Cu", "Cu", "Cu", "Cu", "Cu", "Cu", "Cu", "Cu", "Cu", "Cu", "Cu", "Cu", "Cu", "Cu", "Cu", "Cu", "Cu", "Cu", "Cu", "Cu", "Cu", "Cu", "Cu", "Cu", "Cu", "Cu", "Cu", "Cu", "Cu", "Cu", "Cu", "Cu", "Cu", "Cu", "Cu", "Cu", "Cu", "Cu", "Cu", "Cu", "Cu", "Cu", "Cu", "Cu", "Cu", "Cu", "Cu", "Cu", "Cu", "Cu", "Cu", "Cu", "Cu", "Cu", "Cu", "Cu", "Cu", "Cu", "Cu", "Cu", "Cu", "Cu", "Cu", "Cu", "Cu", "Cu", "Cu", "Cu", "Cu", "Cu", "Cu", "Cu", "Cu", "Cu", "Cu", "Cu", "Cu", "Cu", "Cu", "Cu", "Cu", "Cu", "Cu", "Cu", "Cu", "Cu", "Cu", "Cu", "Cu", "Cu", "Cu", "Cu", "Cu", "Cu", "Cu", "Cu"], "positions_angstrom": [[12.716, -8.092, 5.554], [12.716, -13.527, 5.554], [5.953, -8.476, 5.5], [5.953, -3.041, 5.5], [10.524, -8.106, 6.199], [10.524, -13.541, 6.199], [3.588, -6.007, 6.743], [3.588, -11.441, 6.743], [6.858, -8.115, 6.979], [6.858, -13.55, 6.979], [0.262, -8.108, 7.012], [0.262, -2.673, 7.012], [10.336, -10.326, 6.775], [10.336, -4.891, 6.775], [3.781, -8.226, 6.118], [3.781, -2.792, 6.118], [8.191, -6.785, 6.868], [8.191, -12.22, 6.868], [1.773, -9.252, 7.057], [1.773, -3.817, 7.057], [0.773, -6.357, 7.476], [0.773, -0.923, 7.476], [7.652, -9.653, 7.7], [7.652, -4.218, 7.7], [12.231, -5.42, 8.257], [12.231, -10.854, 8.257], [5.58, -7.69, 8.258], [5.58, -2.256, 8.258], [9.204, -10.899, 8.034], [9.204, -5.464, 8.034], [2.504, -10.9, 8.044], [2.504, -5.466, 8.044], [12.582, -8.591, 8.396], [12.582, -14.026, 8.396], [5.71, -10.842, 8.475], [5.71, -5.407, 8.475], [10.265, -6.972, 8.657], [10.265, -12.407, 8.657], [3.756, -9.712, 8.953], [3.756, -4.277, 8.953], [3.012, -6.991, 9.247], [3.012, -1.557, 9.247], [10.068, -9.651, 9.373], [10.068, -4.216, 9.373], [1.124, -8.166, 10.043], [1.124, -2.732, 10.043], [7.855, -5.895, 9.793], [7.855, -11.33, 9.793], [11.182, -8.152, 9.986], [11.182, -13.587, 9.986], [4.419, -8.152, 9.982], [4.419, -2.717, 9.982], [1.217, -10.447, 9.888], [1.217, -5.012, 9.888], [8.068, -8.221, 10.107], [8.068, -13.656, 10.107], [12.371, -6.576, 10.298], [12.371, -12.01, 10.298], [5.993, -9.293, 10.545], [5.993, -3.858, 10.545], [5.316, -6.584, 10.82], [5.315, -12.015, 10.822], [12.351, -9.327, 11.027], [12.346, -14.76, 11.044], [3.244, -5.487, 11.218], [3.243, -10.923, 11.239], [10.11, -7.742, 11.467], [10.091, -13.17, 11.446], [0.116, -10.855, 11.321], [0.116, -5.426, 11.323], [6.876, -10.876, 11.321], [6.872, -5.446, 11.32], [3.463, -8.588, 11.548], [3.452, -3.159, 11.54], [10.174, -10.876, 11.302], [10.162, -5.443, 11.302], [1.256, -6.912, 11.974], [1.245, -1.485, 11.95], [8.276, -9.701, 12.103], [8.271, -4.268, 12.087], [7.572, -6.964, 12.398], [7.556, -12.405, 12.389], [1.05, -9.68, 12.647], [1.008, -4.233, 12.667], [5.593, -8.13, 12.863], [5.585, -2.685, 12.847], [12.22, -5.866, 13.023], [12.175, -11.3, 12.976], [2.1, -8.18, 13.276], [2.066, -2.724, 13.264], [8.798, -8.191, 13.276], [8.781, -13.63, 13.254], [5.699, -10.43, 13.122], [5.683, -4.982, 13.093], [12.468, -8.152, 13.043], [12.511, -13.581, 13.064], [3.671, -6.945, 13.726], [3.655, -1.497, 13.677], [10.522, -9.128, 13.933], [10.516, -14.559, 13.853], [9.62, -6.545, 14.256], [9.601, -11.991, 14.229], [3.153, -9.536, 14.42], [3.112, -4.085, 14.405], [7.62, -5.49, 15.138], [7.639, -10.937, 15.123], [0.973, -7.658, 14.564], [0.968, -2.166, 14.561], [4.461, -10.867, 14.41], [4.437, -5.382, 14.386], [11.074, -10.858, 14.382], [11.079, -5.379, 14.381], [7.7, -8.666, 14.592], [7.703, -3.246, 14.584], [0.934, -10.771, 15.137], [0.932, -5.386, 15.097], [5.406, -5.598, 15.916], [5.455, -11.293, 15.89], [12.16, -10.952, 15.845], [12.106, -5.227, 15.888], [10.876, -12.99, 17.987], [11.923, -15.444, 17.776], [14.421, -16.033, 18.057], [16.835, -16.596, 17.949], [19.357, -17.209, 17.774], [21.875, -17.83, 17.974], [12.936, -17.871, 17.965], [15.392, -18.435, 17.94], [17.856, -19.027, 17.996], [20.394, -19.643, 17.967], [9.399, -14.813, 17.941], [11.364, -19.605, 17.995], [13.898, -20.238, 18.016], [16.346, -20.832, 17.963], [18.889, -21.468, 17.839], [21.4, -22.072, 18.051], [10.369, -17.216, 17.985], [12.391, -22.051, 17.792], [14.904, -22.672, 17.994], [17.345, -23.256, 17.989], [19.915, -23.903, 17.989], [8.909, -19.04, 17.942], [13.404, -13.614, 17.987], [15.872, -14.207, 17.946], [18.338, -25.632, 18.0], [20.873, -26.271, 18.037], [9.858, -21.427, 17.947], [9.864, -12.029, 20.02], [10.911, -14.479, 19.943], [13.339, -15.044, 20.009], [15.868, -15.653, 20.035], [18.366, -16.285, 19.964], [20.821, -16.867, 19.998], [11.868, -16.853, 19.972], [14.357, -17.48, 20.029], [16.842, -18.067, 20.013], [19.334, -18.651, 19.958], [21.846, -19.288, 20.015], [10.364, -18.666, 20.025], [12.843, -19.274, 20.024], [15.36, -19.885, 20.029], [17.874, -20.508, 19.967], [20.314, -21.073, 20.005], [9.376, -16.248, 20.041], [11.386, -21.117, 19.963], [13.838, -21.692, 19.997], [16.345, -22.287, 20.027], [18.842, -22.884, 19.984], [21.338, -23.518, 20.031], [12.349, -12.61, 19.971], [14.853, -24.115, 20.021], [17.34, -24.7, 20.024], [19.819, -25.312, 20.036], [8.885, -20.489, 20.031], [8.841, -11.065, 22.061], [9.838, -13.481, 22.061], [12.33, -14.084, 22.061], [14.822, -14.688, 22.061], [17.314, -15.292, 22.061], [19.806, -15.896, 22.061], [10.834, -15.896, 22.061], [13.327, -16.5, 22.061], [15.819, -17.104, 22.061], [18.311, -17.708, 22.061], [20.803, -18.312, 22.061], [9.339, -17.708, 22.061], [11.831, -18.312, 22.061], [14.324, -18.915, 22.061], [16.816, -19.519, 22.061], [19.308, -20.123, 22.061], [21.8, -20.727, 22.061], [10.336, -20.123, 22.061], [12.828, -20.727, 22.061], [15.32, -21.331, 22.061], [17.812, -21.935, 22.061], [20.305, -22.538, 22.061], [11.333, -22.538, 22.061], [13.825, -23.142, 22.061], [16.317, -23.746, 22.061], [18.809, -24.35, 22.061], [21.302, -24.954, 22.061], [11.167, -13.078, 24.117], [12.164, -15.493, 24.117], [14.656, -16.097, 24.117], [17.148, -16.701, 24.117], [19.64, -17.305, 24.117], [22.132, -17.909, 24.117], [13.16, -17.909, 24.117], [15.653, -18.513, 24.117], [18.145, -19.117, 24.117], [20.637, -19.72, 24.117], [9.671, -14.89, 24.117], [11.665, -19.72, 24.117], [14.157, -20.324, 24.117], [16.65, -20.928, 24.117], [19.142, -21.532, 24.117], [21.634, -22.136, 24.117], [10.668, -17.305, 24.117], [12.662, -22.136, 24.117], [15.154, -22.74, 24.117], [17.646, -23.344, 24.117], [20.139, -23.948, 24.117], [9.173, -19.117, 24.117], [13.659, -13.682, 24.117], [16.151, -14.286, 24.117], [18.643, -25.759, 24.117], [21.135, -26.363, 24.117], [10.17, -21.532, 24.117]]}, "structure_relaxed_by_DFT": {"cell_angstrom": [[0.0, -10.87, 0.0], [13.458, -5.435, 0.0], [0.0, 0.0, 29.617]], "elements": ["O", "O", "O", "O", "Na", "Na", "O", "O", "Ta", "Ta", "Ta", "Ta", "O", "O", "Na", "Na", "O", "O", "O", "O", "O", "O", "O", "O", "Na", "Na", "O", "O", "Ta", "Ta", "Ta", "Ta", "O", "O", "Na", "Na", "O", "O", "O", "O", "O", "O", "O", "O", "Na", "Na", "O", "O", "Ta", "Ta", "Ta", "Ta", "O", "O", "Na", "Na", "O", "O", "O", "O", "O", "O", "O", "O", "Na", "Na", "O", "O", "Ta", "Ta", "Ta", "Ta", "O", "O", "Na", "Na", "O", "O", "O", "O", "O", "O", "O", "O", "Na", "Na", "O", "O", "Ta", "Ta", "Ta", "Ta", "O", "O", "Na", "Na", "O", "O", "O", "O", "O", "O", "O", "O", "Na", "Na", "O", "O", "Ta", "Ta", "Ta", "Ta", "O", "O", "Na", "Na", "O", "O", "O", "O", "Cu", "Cu", "Cu", "Cu", "Cu", "Cu", "Cu", "Cu", "Cu", "Cu", "Cu", "Cu", "Cu", "Cu", "Cu", "Cu", "Cu", "Cu", "Cu", "Cu", "Cu", "Cu", "Cu", "Cu", "Cu", "Cu", "Cu", "Cu", "Cu", "Cu", "Cu", "Cu", "Cu", "Cu", "Cu", "Cu", "Cu", "Cu", "Cu", "Cu", "Cu", "Cu", "Cu", "Cu", "Cu", "Cu", "Cu", "Cu", "Cu", "Cu", "Cu", "Cu", "Cu", "Cu", "Cu", "Cu", "Cu", "Cu", "Cu", "Cu", "Cu", "Cu", "Cu", "Cu", "Cu", "Cu", "Cu", "Cu", "Cu", "Cu", "Cu", "Cu", "Cu", "Cu", "Cu", "Cu", "Cu", "Cu", "Cu", "Cu", "Cu", "Cu", "Cu", "Cu", "Cu", "Cu", "Cu", "Cu", "Cu", "Cu", "Cu", "Cu", "Cu", "Cu", "Cu", "Cu", "Cu", "Cu", "Cu", "Cu", "Cu", "Cu", "Cu", "Cu", "Cu", "Cu", "Cu", "Cu"], "positions_angstrom": [[12.716, -8.092, 5.554], [12.716, -13.527, 5.554], [5.953, -8.476, 5.5], [5.953, -3.041, 5.5], [10.524, -8.106, 6.199], [10.524, -13.541, 6.199], [3.588, -6.007, 6.743], [3.588, -11.441, 6.743], [6.858, -8.115, 6.979], [6.858, -13.55, 6.979], [0.262, -8.108, 7.012], [0.262, -2.673, 7.012], [10.336, -10.326, 6.775], [10.336, -4.891, 6.775], [3.781, -8.226, 6.118], [3.781, -2.792, 6.118], [8.191, -6.785, 6.868], [8.191, -12.22, 6.868], [1.773, -9.252, 7.057], [1.773, -3.817, 7.057], [0.773, -6.357, 7.476], [0.773, -0.923, 7.476], [7.652, -9.653, 7.7], [7.652, -4.218, 7.7], [12.231, -5.42, 8.257], [12.231, -10.854, 8.257], [5.58, -7.69, 8.258], [5.58, -2.256, 8.258], [9.204, -10.899, 8.034], [9.204, -5.464, 8.034], [2.504, -10.9, 8.044], [2.504, -5.466, 8.044], [12.582, -8.591, 8.396], [12.582, -14.026, 8.396], [5.71, -10.842, 8.475], [5.71, -5.407, 8.475], [10.265, -6.972, 8.657], [10.265, -12.407, 8.657], [3.756, -9.712, 8.953], [3.756, -4.277, 8.953], [3.012, -6.991, 9.247], [3.012, -1.557, 9.247], [10.068, -9.651, 9.373], [10.068, -4.216, 9.373], [1.124, -8.166, 10.043], [1.124, -2.732, 10.043], [7.855, -5.895, 9.793], [7.855, -11.33, 9.793], [11.182, -8.152, 9.986], [11.182, -13.587, 9.986], [4.419, -8.152, 9.982], [4.419, -2.717, 9.982], [1.217, -10.447, 9.888], [1.217, -5.012, 9.888], [8.068, -8.221, 10.107], [8.068, -13.656, 10.107], [12.371, -6.576, 10.298], [12.371, -12.01, 10.298], [5.993, -9.293, 10.545], [5.993, -3.858, 10.545], [5.307, -6.579, 10.794], [5.306, -12.012, 10.796], [12.358, -9.315, 11.021], [12.354, -14.75, 11.032], [3.237, -5.498, 11.238], [3.237, -10.933, 11.255], [10.094, -7.736, 11.44], [10.083, -13.165, 11.426], [0.119, -10.862, 11.328], [0.121, -5.434, 11.33], [6.879, -10.873, 11.328], [6.876, -5.443, 11.327], [3.455, -8.589, 11.532], [3.447, -3.162, 11.525], [10.191, -10.875, 11.309], [10.185, -5.441, 11.312], [1.221, -6.936, 11.952], [1.212, -1.507, 11.931], [8.283, -9.714, 12.08], [8.28, -4.281, 12.07], [7.559, -6.987, 12.36], [7.549, -12.427, 12.352], [1.084, -9.709, 12.639], [1.057, -4.264, 12.651], [5.583, -8.124, 12.893], [5.574, -2.676, 12.875], [12.196, -5.849, 12.99], [12.162, -11.286, 12.952], [2.098, -8.18, 13.286], [2.069, -2.726, 13.269], [8.79, -8.19, 13.276], [8.776, -13.628, 13.257], [5.706, -10.438, 13.086], [5.697, -4.991, 13.071], [12.481, -8.146, 13.069], [12.511, -13.577, 13.078], [3.596, -6.851, 13.656], [3.581, -1.398, 13.602], [10.505, -9.126, 13.898], [10.502, -14.559, 13.837], [9.595, -6.558, 14.223], [9.59, -12.005, 14.205], [3.221, -9.43, 14.419], [3.199, -3.967, 14.406], [7.628, -5.478, 15.192], [7.647, -10.932, 15.182], [0.924, -7.681, 14.53], [0.913, -2.202, 14.521], [4.466, -10.836, 14.393], [4.446, -5.354, 14.378], [11.06, -10.852, 14.37], [11.061, -5.384, 14.372], [7.647, -8.676, 14.543], [7.655, -3.246, 14.544], [0.899, -10.832, 15.158], [0.921, -5.439, 15.172], [5.418, -5.681, 15.869], [5.453, -11.349, 15.826], [12.154, -10.913, 15.808], [12.114, -5.251, 15.843], [10.888, -12.975, 17.928], [11.923, -15.407, 17.774], [14.435, -16.011, 18.007], [16.852, -16.571, 17.916], [19.383, -17.199, 17.777], [21.892, -17.809, 17.921], [12.947, -17.842, 17.924], [15.406, -18.409, 17.878], [17.866, -19.011, 17.937], [20.401, -19.616, 17.919], [9.404, -14.793, 17.889], [11.381, -19.586, 17.935], [13.91, -20.208, 17.954], [16.359, -20.818, 17.906], [18.9, -21.437, 17.82], [21.417, -22.053, 18.008], [10.382, -17.198, 17.933], [12.409, -22.034, 17.796], [14.923, -22.653, 17.954], [17.364, -23.24, 17.928], [19.927, -23.875, 17.935], [8.924, -19.021, 17.872], [13.421, -13.587, 17.932], [15.892, -14.19, 17.883], [18.361, -25.614, 17.946], [20.882, -26.244, 17.983], [9.867, -21.404, 17.915], [9.868, -12.024, 19.967], [10.899, -14.464, 19.904], [13.344, -15.043, 19.953], [15.865, -15.644, 19.989], [18.356, -16.27, 19.921], [20.823, -16.861, 19.944], [11.867, -16.852, 19.927], [14.359, -17.473, 19.976], [16.844, -18.061, 19.959], [19.335, -18.651, 19.92], [21.841, -19.278, 19.961], [10.364, -18.663, 19.965], [12.85, -19.274, 19.966], [15.36, -19.876, 19.97], [17.864, -20.497, 19.92], [20.319, -21.074, 19.953], [9.381, -16.245, 19.991], [11.376, -21.101, 19.921], [13.843, -21.685, 19.945], [16.352, -22.287, 19.975], [18.844, -22.885, 19.933], [21.34, -23.513, 19.976], [12.354, -12.609, 19.926], [14.853, -24.111, 19.967], [17.34, -24.695, 19.966], [19.825, -25.309, 19.978], [8.88, -20.478, 19.982], [8.822, -11.092, 22.004], [9.819, -13.508, 22.004], [12.311, -14.112, 22.004], [14.803, -14.716, 22.004], [17.295, -15.32, 22.004], [19.788, -15.923, 22.004], [10.816, -15.923, 22.004], [13.308, -16.527, 22.004], [15.8, -17.131, 22.004], [18.292, -17.735, 22.004], [20.784, -18.339, 22.004], [9.32, -17.735, 22.004], [11.812, -18.339, 22.004], [14.305, -18.943, 22.004], [16.797, -19.546, 22.004], [19.289, -20.15, 22.004], [21.781, -20.754, 22.004], [10.317, -20.15, 22.004], [12.809, -20.754, 22.004], [15.302, -21.358, 22.004], [17.794, -21.962, 22.004], [20.286, -22.566, 22.004], [11.314, -22.566, 22.004], [13.806, -23.17, 22.004], [16.298, -23.774, 22.004], [18.791, -24.377, 22.004], [21.283, -24.981, 22.004], [11.148, -13.105, 24.06], [12.145, -15.521, 24.06], [14.637, -16.125, 24.06], [17.129, -16.728, 24.06], [19.621, -17.332, 24.06], [22.114, -17.936, 24.06], [13.142, -17.936, 24.06], [15.634, -18.54, 24.06], [18.126, -19.144, 24.06], [20.618, -19.748, 24.06], [9.653, -14.917, 24.06], [11.646, -19.748, 24.06], [14.138, -20.352, 24.06], [16.631, -20.956, 24.06], [19.123, -21.559, 24.06], [21.615, -22.163, 24.06], [10.649, -17.332, 24.06], [12.643, -22.163, 24.06], [15.135, -22.767, 24.06], [17.628, -23.371, 24.06], [20.12, -23.975, 24.06], [9.154, -19.144, 24.06], [13.64, -13.709, 24.06], [16.132, -14.313, 24.06], [18.624, -25.786, 24.06], [21.117, -26.39, 24.06], [10.151, -21.559, 24.06]]}, "run_times": ["search of a film's placings with PET-MAD (228 atoms): 278 s on 16 vCPUs (AMD EPYC).", "r²SCAN+rVV10 relaxation of a slab (228 atoms): 771 s on 60 vCPUs (Intel Xeon).", "r²SCAN+rVV10 relaxation of a slab, 4 runs (108 to 120 atoms): 100 to 468 s each on 16 vCPUs (AMD EPYC, Intel Xeon).", "r²SCAN+rVV10 levels of a slab (228 atoms): 240 s on 60 vCPUs (Intel Xeon)."]}